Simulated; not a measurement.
{"formula": "ScSbTe3", "space_group": "Pnma", "property": "Bader charges", "method": {"name": "r²SCAN+rVV10, with Bader's analysis of the density", "program": "our DFT code", "known_error": "In our tests on over 100 crystals, our DFT code's and VASP's mean charges of an element differed by 0.01 e in the median, and by about 0.3 e at most, in perchlorates, where our DFT code's match a calculation with all the electrons."}, "notes": ["Sites are numbered by element in the order of the structure's list, and are given only where an element's atoms differ by 0.05 e or more.", "A Bader charge is not an oxidation state: in a salt it's usually smaller, and in an alloy it also counts how the atoms share the space.", "Our own script averages the atoms' charges, and gives any maximum of the density on a bond between two like atoms of a non-metal or metalloid to those atoms.", "The values leave out spin–orbit coupling.", "The remaining notes are on the crystal's structure and ground state.", "Without spin–orbit coupling, a narrow gap in r²SCAN+rVV10 of a compound of Sb, Te, Hg or Tl can be too wide as well as too narrow.", "With spin–orbit coupling a gap in r²SCAN+rVV10 is usually too narrow, so it needn't be nearer the real one than the gap without."], "caution": "The crystal's structure or ground state is in some doubt; see the notes after the results.", "structure": {"cell": {"a": 10.54, "b": 4.187, "c": 14.708}, "sites": [["Sc", "4c", 0.1518, 0.25, 0.0357], ["Sb", "4c", 0.047, 0.25, 0.6447], ["Te", "4c", 0.1666, 0.25, 0.4688], ["Te", "4c", 0.2885, 0.25, 0.2102], ["Te", "4c", 0.4944, 0.25, 0.6212]], "relaxed_in": "r²SCAN+rVV10", "starting_structure": "a calculated one from the Alexandria database"}, "values": {"mean_charges_e": {"Sc": 1.68, "Sb": 0.62, "Te": -0.76}, "charges_of_unlike_sites_e": {"Te1": -0.76, "Te2": -0.47, "Te3": -1.06}, "mean_basin_volumes_Å3": {"Sc": 11.8, "Sb": 28.8, "Te": 40.5}}, "ground_state": {"method": "r²SCAN+rVV10", "program": "our DFT code", "energy_above_hull_meV_per_atom": 21, "magnetic_order": "none"}, "notes_on_the_results": {"notes": ["The remaining notes are on the crystal's structure and ground state.", "The ground state's band edges weren't searched for again with spin–orbit coupling, so its gap with that may be too wide."]}, "run_times": {"this_property": ["Our DFT code, r²SCAN+rVV10 single point with Bader charges (20 atoms, 60 k-points): 22 s on 16 vCPUs (AMD EPYC)."]}}